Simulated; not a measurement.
{"formula": "MgSn2F6", "space_group": "P2_1/c", "property": "refractive index and optical absorption", "method": {"name": "r²SCAN by independent particles, moved to HSE06's gap, without excitons, local fields, phonons or spin–orbit coupling", "program": "dft", "known_error": "In our tests on 54 crystals with direct gaps over 1.2 eV, it missed the refractive index measured below the gap by 3% on average, while Abbe numbers were about a quarter too high, and absorption near the edge was often only half the measured."}, "notes": ["The onsets rest on HSE06's gap, which is too narrow in such halides, and leave out excitons, which lower a real edge and so take back part of that error. In our tests on five, that gap lay from 1.5 eV under the measured edge of absorption to 0.3 above it.", "Coordinates of k are in the reciprocal axes of the conventional cell.", "The remaining notes are on the crystal's structure and ground state.", "The gap of a halide in r²SCAN is typically 25 to 35% too narrow, by our tests."], "values": {"refractive_index_at_long_wavelengths": 1.59, "electronic_permittivity": 2.54, "refractive_index_at_589_nm": 1.62, "refractive_index_at_589_nm_by_polarisation": {"along b": 1.61, "at 13° from c": 1.63, "at 47° from a": 1.63}, "birefringence_at_long_wavelengths": 0.02, "birefringence_at_589_nm": 0.024, "abbe_number": 27, "onset_of_direct_absorption_at_1_per_μm_eV": 5.38, "onset_above_band_gap_eV": 0.15, "onset_of_direct_absorption_at_10_per_μm_eV": 5.55, "direct_absorption_at_589_nm_per_μm": 0, "efficiency_of_an_ideal_solar_cell_0.5_μm_thick_by_direct_absorption_percent": 0.0}, "structure": {"cell": {"a": 5.533, "b": 7.756, "c": 9.393, "beta": 124.01}, "sites": [["Mg", "2a", 0, 0, 0], ["Sn", "4e", 0.2648, 0.1197, 0.7411], ["F", "4e", 0.1799, 0.1169, 0.2239], ["F", "4e", 0.2978, 0.6848, 0.6088], ["F", "4e", 0.2715, 0.1313, 0.9657]], "relaxed_in": "r²SCAN", "starting_structure": "a calculated one from the Alexandria database"}, "ground_state": {"method": "r²SCAN", "program": "dft", "energy_above_hull_meV_per_atom": 24, "magnetic_order": "none"}, "notes_on_the_results": {"notes": ["Every transition is moved up by 0.69 eV, which makes the least direct gap 5.34 eV, as in HSE06. The band gap in HSE06 is 5.23 eV, and without phonons nothing is absorbed between the two.", "The transition across r²SCAN's least direct gap, at the zone-boundary point k = (0.5, 0.5, −0.5), is forbidden or nearly so: its Kane energy 2|p|²/m is under 0.01 eV. The first transition at that point whose mean Kane energy is 1 eV or more lies 0.59 eV higher.", "The polarisations' onsets lie close together: their spread, from where one reaches 1 per μm to where all do, is 0.02 eV.", "Up to 12 eV, the mean ε₂, smoothed, has peaks of 4.3 at 6.2 eV, 4.0 at 6.8 eV, 2.5 at 8.1 eV and 1.7 at 10.0 eV.", "Spin–orbit coupling, which is left out, narrows the band gap by 0.05 eV, but hardly changes the least direct one.", "The remaining notes are on the crystal's structure and ground state.", "An estimate puts this formula's other structure higher. It rests on a stored DFT result in the DFT code's r²SCAN+rVV10, shifted by a fit to the scale of the DFT code's r²SCAN. Only the shift depends on a structure that a learned potential relaxed."]}, "run_times": {"this_property": ["HSE06 single point with band energies (18 atoms, 16 k-points, bands at 8 k-points): 26 s on 16 vCPUs (AMD EPYC).", "r²SCAN single point with independent-particle optics, 2 runs (18 atoms, 48 k-points): 22 s (1 k-point for the optics, 40 empty bands) and 8.2 min (66 empty bands) on 4 vCPUs (AMD EPYC).", "Together these used 41 vCPU-minutes."]}}